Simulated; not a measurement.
{"formula": "NiMnTe2", "space_group": "P2_1/c", "property": "magnetic ground state among collinear orders", "method": {"name": "r²SCAN+rVV10", "program": "dft", "known_error": "On metals of V to Ni other than oxides and halides in our tests, it told rightly whether a magnet has a net moment or is an antiferromagnet in 82 of 96, made strong magnets' net moments 14% too large on average, and gave moments to 13 of 22 that have no magnetic order. Its competing phases and elements may have used any of our builds. Put on one zero, their energies agreed within 0.13 meV per atom in nine of ten, but about one magnetic run in fifty ended in another state."}, "notes": ["The moments are spins alone, and a site's is that within a sphere whose radius is about 0.4 of its atom's shortest bond.", "A label such as Te1 counts that element's sites, in the structure's order.", "The values with spin–orbit coupling rest on a further run, with no atom moved and the spins started along c. All the others leave it out.", "The polarisation is averaged over about 0.1 eV.", "Moments that are too large can reverse the polarisation's sign, as they do in iron.", "In our tests, without rVV10, r²SCAN made most magnetic metals' net moments too large, a few by over half. A weak moment can be several times too large, and even a large one may not be real."], "caution": "Some of these results are doubtful; see the notes after them.", "structure": {"cell": {"a": 8.045, "b": 6.313, "c": 7.984, "beta": 117.17}, "sites": [["Ni", "4e", 0.1186, 0.1461, 0.0618], ["Mn", "4e", 0.0229, 0.5274, 0.8067], ["Te", "4e", 0.2175, 0.746, 0.6383], ["Te", "4e", 0.3089, 0.2441, 0.8982]], "relaxed_in": "r²SCAN+rVV10", "starting_structure": "a calculated one from the Alexandria database"}, "values": {"magnetic_order": "ferrimagnetic", "kind_of_order_is_decided_in_this_method": true, "net_moment_μB_per_formula_unit": 3.11, "magnetisation_T": 0.4, "site_moments_μB": {"Ni": -0.39, "Mn": 3.84, "Te1": -0.11, "Te2": -0.13}, "spin_polarisation_at_fermi_level_percent": 56, "with_spin_orbit": {"sizes_of_spin_moments_μB": {"Ni": 0.34, "Mn": 3.85}, "net_spin_moment_μB_per_formula_unit": 3.21}, "without_it_on_the_same_k_points": {"sizes_of_spin_moments_μB": {"Ni": 0.35, "Mn": 3.84}, "net_spin_moment_μB_per_formula_unit": 3.18}, "list_of_orders": [{"order": "parallel spins on Mn with Ni opposed", "energy_meV_per_magnetic_atom": 0}, {"order": "spins opposed in none of the Mn–Mn pairs at 3.25 Å, none at 3.29 Å and all at 6.86 Å", "energy_meV_per_magnetic_atom": 12.2}, {"order": "spins opposed in all of the Mn–Mn pairs at 3.25 Å, all at 3.29 Å and all at 6.86 Å (0.1 μB on Ni)", "energy_meV_per_magnetic_atom": 56}, {"order": "spins opposed in all of the Mn–Mn pairs at 3.25 Å, all at 3.29 Å and none at 6.86 Å (0.1 μB on Ni)", "energy_meV_per_magnetic_atom": 59}]}, "ground_state": {"method": "r²SCAN+rVV10", "program": "dft", "energy_above_hull_meV_per_atom": 58}, "notes_on_the_results": {"notes": ["By their coarse meshes of k-points, the list's energies can be several meV off.", "This is the lowest state found from 17 collinear starts. The list's distances and energies, per Mn, are from rougher runs with fewer k-points, on the structure relaxed from parallel spins. With the two compared states relaxed and with the full k-points, the best other state whose large spins aren't parallel lies 9.4 meV per Mn higher. The list leaves out further states, from +61 up."]}}